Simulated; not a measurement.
{"defect": "interstitial In", "place": "5.8 Å into the amorphous InGaZnO₄ from interface 2, amorphous InGaZnO₄ over amorphous Al₂O₃", "stack": "amorphous Al₂O₃ on amorphous InGaZnO₄", "series": ["interstitial In in a stack of amorphous Al₂O₃ on amorphous InGaZnO₄, by its depth at interface 1, amorphous InGaZnO₄ under amorphous Al₂O₃"], "model": "The clean cell has 270 atoms and is 11.0 × 11.0 Å in the plane. It repeats 14 Å of amorphous InGaZnO₄ and 11 Å of amorphous Al₂O₃, with no vacuum. The periodic stack has 14 Å of amorphous InGaZnO₄ and 11 Å of amorphous Al₂O₃, with two abrupt interfaces and no hydrogen. Both glasses were melted and quenched together, with walls to keep their cations from mixing, on the learned potential NEP89, and then annealed on the learned potential PET-MAD, while a restraint kept the layers from polarising along the normal. This one was chosen from 8 that r²SCAN relaxed, by their energies, gaps, built-in fields and odd coordinations. r²SCAN aged it by keeping whichever of 630 local disturbances lowered it, and relaxed its atoms and its period at a fixed area. The disorder of so small a cell leaves a built-in field of about 0.4 V/nm in the amorphous InGaZnO₄, in r²SCAN. It is one model of many possible local structures.", "method": "Plane-wave PAW DFT in our DFT code, with waves that fade out about a cutoff of 510 eV and end at 561, the one k-point (¼, ¼, ¼) and 0.01 eV of Gaussian smearing. The meta-GGA r²SCAN and the screened hybrid HSE06 each relaxed all the atoms, at a fixed lattice. The learned potential PET-MAD, which knows no charge, relaxed 76 starts near this site and proposed 24 forms. Rough neutral single points, and then the relaxed states' orbitals, suggested which charges could be stable with the Fermi level between about -0.2 and 2.9 eV on HSE06's scale below. No charge past ±4 was tried, nor past ±2 in a cell that differs from the clean one only by an O atom or an added H. r²SCAN relaxed the likeliest forms, and some that were built by rule, with the charge +4, +3, +2, +1 or 0. In each charge that it held, it also relaxed any new form among the lowest two that another learned potential found from those forms and 32 or more distortions. That search had two rounds, whose starts and forms are counted together, repeats included. The second had more and other distortions, and handed up to twice as many forms to r²SCAN. HSE06 relaxed the lowest of them and further starts, with the charge +3 or +2. Each charge's lowest state was then solved again, in every functional, with a free spin and a search for lower electronic states. A charge counts only if it stays at the defect. Its periodic images are removed by this study's own solution of Komsa and Pasquarello's model, with a Gaussian charge and a fitted dipole between layers of calculated permittivity, lined up at the far atoms. As a check, HSE06 relaxed each state again in a cell of twice the area, without that search. A layer's band edges are calculated apart, in the same functional on a k-mesh, and lined up by the potential at its inner atoms. They are the bulk material's, and lack a thin layer's confinement, though a monolayer's are those of the lone sheet. A crystal's have r²SCAN's shift from spin–orbit coupling, which nothing else has, and a glass's lie in the tails of its bands. No energy has vibrations or temperature.", "known_errors": "Against 10 measured levels of dangling bonds at Si and SiC under SiO₂, HSE06 was 0.58 eV off on average (28% of the gap). That failed our check, as it did no better between like cases than predicting no change. On Si its +1/0 levels were on average 0.31 eV too low (28%), and its 0/−1 levels 0.13 eV too high (12%). On SiC those of a C adatom over a second-layer C, which may not be the measured centre, were 2.01 eV too high (62%). Against 46 measured levels of main-group defects in bulk crystals, placed in the middle of such stacks' channels, HSE06 gave a value for 43, and was 0.13 eV off on average (7% of the gap). That missed our marks, but beat predicting no change between like cases. Against 24 measured levels of transition metals placed likewise, HSE06 was 0.18 eV off on average (13% of the gap). That passed our check. Against 9 measured levels in insulators, which are less surely assigned, HSE06 gave a value for 7, and was 0.54 eV off on average (8% of the insulator's calculated gap), mostly too low. That missed our marks, but beat predicting no change between like cases. Against 36 measured valence offsets at insulators, HSE06 was 0.73 eV off on average (36% of their size), mostly too low. That missed our marks, but beat predicting no change between like cases. HSE06's isotropic hyperfine couplings were a median of 22% from 9 measured ones. That missed our marks, but beat predicting no change between like cases. This stack's HSE06 barrier for holes from amorphous InGaZnO₄ into amorphous Al₂O₃, as a mean over its interfaces, is 1.21 eV (127%) under one laboratory's measurement, and has the opposite sign, so which side's band edge is the higher is probably wrong here. A 4×4 k-mesh moved r²SCAN's formation energies of seven defects by up to 0.03 eV (about 1%) in a stack on Si that is 12 Å wide, and a Si vacancy's by 0.18 eV (about 5%) in one of 11 Å. The search for forms had one round unless the method says two, and it can miss a lower one, above all in a glass. After one round, a harder search put some charge over 0.1 eV lower in r²SCAN in 18 of 70 random defects, by 0.55 eV on average (19% of those formation energies) and up to 1.3. After two, a third round did so in 8 of 50 others, by 0.47 eV on average (23% of those formation energies) and up to 1.0. A state with fewer than two unpaired electrons had our DFT code's light search for lower electronic states, and its standard one lowered none of 180 such states. In 139 defects, VASP's r²SCAN levels on the same structures differed by 0.02 eV on average (0.8% of the first layer's HSE06 gap).", "notes": ["In HSE06 these atoms have left their sites in the clean stack, by up to 2.5 Å: in charge +3, Ga17. The energies and levels of such a charge include that rearrangement.", "In HSE06's charge +3 the stack has rebonded well beyond the defect, and an atom over 5 Å away has moved by over 1 Å. Its energy and levels include that rearrangement.", "In HSE06's charge +3 the added atom has pushed one of the stack's own over 2 Å away. The place given is the added atom's, and the trap may lie several Å from it.", "In HSE06's charge +3 the atoms that have moved or rebonded reach nearly or right across the cell, so that form may need its own periodic images. ", "None of the other charges that were tried gave HSE06 a deep level in that range. This cell can't show a shallow level.", "In HSE06 the valence band of amorphous Al₂O₃ reaches into the gap of amorphous InGaZnO₄, to 0.07 eV, so a level or a Fermi level under that lies in that band."], "conventions": "Edges, levels and orbitals count from each functional's own valence edge of amorphous InGaZnO₄, where that layer comes nearest to the defect. A formation energy has the Fermi level there, and exchanges atoms with tetragonal In. A solid element has its r²SCAN structure, a dense k-mesh, and no spin unless it's Cr, Mn, Fe, Co or Ni. A hybrid's energy for a metal is a doubtful zero, as the program often warned there of an unstable state, and its search lowered Co and Ni by 0.1 to 0.3 eV an atom. Atoms keep their numbers in the clean stack. The near atoms' places count from the defect's centre, with z across the layers. Each is at its periodic image nearest that, so a bond may cross the cell's edge. An IAO charge is an atom's charge in our DFT code's intrinsic atomic orbitals.", "band_edges_eV": {"HSE06": {"amorphous InGaZnO₄": {"valence": 0.0, "conduction": 2.62}, "amorphous Al₂O₃": {"valence": 0.07, "conduction": 5.51}}, "HISS": {"amorphous InGaZnO₄": {"valence": 0.0, "conduction": 3.55}, "amorphous Al₂O₃": {"valence": 0.0, "conduction": 6.51}}, "TASK": {"amorphous InGaZnO₄": {"valence": 0.0, "conduction": 2.47}, "amorphous Al₂O₃": {"valence": -0.04, "conduction": 6.08}}, "r²SCAN": {"amorphous InGaZnO₄": {"valence": 0.0, "conduction": 1.51}, "amorphous Al₂O₃": {"valence": 0.04, "conduction": 4.41}}}, "lowest held charges as the Fermi level rises through the gap of amorphous InGaZnO₄": {"HSE06": ["+3"], "HISS": ["+3"], "TASK": ["+3"], "r²SCAN": ["+3"]}, "charge_states": [{"charge": "+3", "formation_energy_eV": {"HSE06": -7.49, "HISS": -9.42}, "in_HSE06": {"net_spin_moment_mu_B": 0, "atoms": [{"atom": "In271", "bonds_angstrom": {"O243": 2.01, "O64": 2.071, "O242": 2.131, "O131": 2.151, "O245": 2.318}, "iao_charge": 1.17}, {"atom": "Ga3", "bonds_angstrom": {"O268": 1.788, "O138": 1.872, "O103": 1.887, "O266": 1.933}, "bond_angles_degrees": [87.1, 89.6, 104.1, 111.0, 117.4, 136.5], "iao_charge": 1.01, "iao_charge_in_the_clean_stack": 0.99}, {"atom": "O74", "bonds_angstrom": {"Ga12": 1.862, "Zn44": 1.946, "Zn53": 2.123}, "bond_angles_degrees": [100.9, 111.7, 115.6], "iao_charge": -1.03, "iao_charge_in_the_clean_stack": -0.93}, {"atom": "Ga17", "bonds_angstrom": {"O263": 1.815, "O95": 1.835, "O64": 1.84, "O126": 1.872}, "bond_angles_degrees": [95.2, 101.7, 106.0, 116.2, 117.5, 119.6], "iao_charge": 1.05, "iao_charge_in_the_clean_stack": 1.06}, {"atom": "O131", "bonds_angstrom": {"Ga19": 1.892, "Zn45": 1.906, "In271": 2.151, "In22": 2.177}, "bond_angles_degrees": [100.1, 102.9, 107.3, 110.6, 115.9, 118.4], "iao_charge": -0.93, "iao_charge_in_the_clean_stack": -0.95}, {"atom": "O238", "bonds_angstrom": {"Ga19": 1.874, "Ga16": 1.901, "Zn58": 1.99}, "bond_angles_degrees": [98.8, 106.3, 118.2], "iao_charge": -0.91, "iao_charge_in_the_clean_stack": -0.86}, {"atom": "O243", "bonds_angstrom": {"Zn58": 1.994, "In271": 2.01, "In33": 2.199, "Zn50": 2.267}, "bond_angles_degrees": [87.3, 95.0, 105.5, 108.6, 117.5, 139.2], "iao_charge": -1.01, "iao_charge_in_the_clean_stack": -1.01}, {"atom": "In23", "bonds_angstrom": {"O258": 2.027, "O127": 2.101, "O95": 2.132, "O227": 2.134, "O232": 2.278}, "iao_charge": 1.21, "iao_charge_in_the_clean_stack": 1.16}], "new_bonds_angstrom": {"Ga17–O126": 1.87, "Ga17–O263": 1.82, "In21–O72": 2.37, "In29–O203": 2.34, "In33–O242": 2.47, "In37–O140": 2.26, "In39–O117": 2.21, "Zn53–O74": 2.12, "Zn57–O247": 2.17, "Zn60–O218": 2.28, "O64–In271": 2.07, "O131–In271": 2.15, "O242–In271": 2.13, "O243–In271": 2.01, "O245–In271": 2.32}, "broken_bonds_angstrom": {"Ga3–O74": 2.52, "Ga17–O131": 4.0, "Ga17–O238": 2.86, "Ga17–O243": 4.47, "In23–O140": 3.15, "In25–O117": 2.71, "In29–O263": 2.96, "In30–O242": 3.85, "In39–O72": 3.11, "Zn43–O245": 2.87, "Zn57–O242": 2.6, "Zn60–O263": 2.95}, "largest_move_of_a_host_atom_angstrom": {"within 5 Å": 2.45, "beyond": 1.18}, "included_correction_for_periodic_images_eV": 0.16, "near_atoms_angstrom": {"In271": [0.0, 0.0, 0.0], "O243": [-0.27, 1.97, -0.33], "O64": [-0.61, -1.98, -0.04], "O242": [2.01, 0.11, 0.69], "O131": [0.74, -0.59, -1.93], "O245": [-0.52, -0.52, 2.2], "O238": [-1.9, 0.13, -1.83], "O75": [0.84, 2.13, 2.09], "In33": [1.79, 2.53, 0.21], "Ga17": [-2.45, -1.92, 0.09], "In36": [1.4, 0.19, 2.79], "Zn58": [-1.5, 2.08, -1.89], "Ga19": [-0.7, -0.44, -3.15], "In29": [0.32, -2.77, 1.76], "Zn45": [2.36, 0.33, -2.34], "In22": [0.88, -2.75, -1.76], "O95": [-3.25, -0.51, 0.95], "Zn50": [-0.93, 2.94, 1.61], "O258": [-2.52, 1.79, 1.92], "In23": [-3.75, 1.47, 0.34], "O126": [-3.39, -2.15, -1.51], "O263": [-2.57, -3.24, 1.33], "Ga16": [-3.62, -0.45, -2.37], "O227": [-3.29, 2.65, -1.37], "O232": [-4.84, 0.48, -1.4], "O127": [5.39, 2.39, 0.05], "Zn53": [-4.61, -2.43, 4.83], "O103": [-3.36, 3.99, 4.96], "O266": [-1.14, 3.48, 6.28], "Zn44": [-1.89, -3.07, 6.84], "O138": [-0.89, -4.86, 6.17], "O74": [-3.5, -3.79, 6.03], "Ga3": [-2.35, 4.98, 6.22], "Ga12": [-4.46, -4.3, 7.55], "O268": [-3.39, 5.03, 7.67]}}, "higher_forms_without_the_electronic_search": {"r²SCAN": [{"eV_higher": 0.1, "net_spin_moment_mu_B": 0, "new_bonds_angstrom": {"Ga6–O246": 2.14, "Ga17–O126": 1.87, "Ga17–O263": 1.83, "In33–O242": 2.43, "In37–O140": 2.27, "In39–O117": 2.39, "Zn43–O85": 2.19, "Zn57–O247": 2.18, "O64–In271": 2.09, "O131–In271": 2.15, "O242–In271": 2.17, "O243–In271": 2.02, "O245–In271": 2.26}, "broken_bonds_angstrom": {"Ga17–O131": 4.0, "Ga17–O238": 2.86, "Ga17–O243": 4.52, "In23–O140": 3.2, "In29–O263": 2.69, "In30–O242": 3.86, "In38–O104": 2.81, "In39–O72": 3.14, "Zn43–O245": 2.82, "Zn57–O242": 2.56, "Zn60–O263": 2.97}}, {"eV_higher": 1.21, "net_spin_moment_mu_B": 0, "new_bonds_angstrom": {"Ga13–O78": 1.82, "Ga13–O140": 1.98, "Ga18–O193": 1.93, "Zn50–O132": 2.2, "Zn57–O247": 2.11, "Zn58–O257": 2.04, "O75–In271": 2.07, "O95–In271": 2.2, "O243–In271": 2.14, "O245–In271": 2.08, "O258–In271": 2.1}, "broken_bonds_angstrom": {"Ga13–O95": 3.09, "Ga13–O245": 3.46, "Ga18–O78": 3.13, "Zn50–O75": 3.32, "Zn50–O243": 3.53, "Zn57–O140": 3.19, "Zn58–O243": 3.11, "Zn60–O68": 2.81}}, {"eV_higher": 1.31, "net_spin_moment_mu_B": 0, "new_bonds_angstrom": {"Ga13–O78": 1.84, "Ga13–O140": 2.02, "Ga18–O193": 1.94, "In21–O72": 2.26, "In39–O117": 2.31, "Zn50–O67": 2.08, "Zn50–O110": 2.09, "Zn57–O247": 2.27, "O75–In271": 2.07, "O95–In271": 2.24, "O243–In271": 2.18, "O245–In271": 2.13, "O258–In271": 2.04}, "broken_bonds_angstrom": {"Ga13–O95": 3.09, "Ga13–O245": 3.36, "Ga18–O78": 3.09, "In39–O72": 3.07, "Zn50–O75": 2.91, "Zn50–O243": 3.33, "Zn50–O258": 3.42, "Zn57–O140": 3.14, "Zn60–O68": 2.83}}, {"eV_higher": 1.44, "net_spin_moment_mu_B": 0, "new_bonds_angstrom": {"Ga13–O78": 1.84, "Ga13–O140": 2.0, "Ga18–O193": 1.94, "In39–O117": 2.33, "Zn50–O110": 2.14, "Zn57–O247": 2.14, "O75–In271": 2.06, "O95–In271": 2.21, "O243–In271": 2.19, "O245–In271": 2.11, "O258–In271": 2.04}, "broken_bonds_angstrom": {"Ga13–O95": 3.11, "Ga13–O245": 3.37, "Ga18–O78": 3.08, "In22–O65": 2.73, "In39–O72": 3.08, "Zn50–O75": 3.02, "Zn50–O243": 3.55, "Zn50–O258": 3.06, "Zn57–O140": 3.22, "Zn60–O68": 2.78}}]}}], "charges_tried_and_not_held": {"HSE06": {"+2": "an electron lay in the stack's own empty states, wholly or in part"}, "r²SCAN": {"+4": "the charge or a change of bonds went elsewhere in the stack", "+2": "an electron lay in the stack's own empty states, wholly or in part", "+1": "the charge or a change of bonds went elsewhere in the stack", "0": "an electron lay in the stack's own empty states, wholly or in part"}}, "agreement_of_the_functionals": {"formation_energies_of_one_sign": "1 of 1"}, "run_times": ["r²SCAN relaxation in our DFT code (270 atoms): 71 s on 16 vCPUs (AMD EPYC).", "search of the defect's forms with the learned potential PET-MAD, 2 runs (271 atoms): 377 to 562 s each on 16 vCPUs (AMD EPYC, Intel Xeon).", "r²SCAN single point with a search for lower states in our DFT code (270 atoms): 135 s on 16 vCPUs (AMD EPYC).", "r²SCAN rough single points on the proposed forms in our DFT code, 6 runs (271 atoms): 159 to 176 s each on 16 vCPUs (AMD EPYC 9755, Intel Xeon 6975P-C).", "r²SCAN relaxation in our DFT code, 16 runs (270 to 271 atoms): 13 to 38 s each on one H100.", "relaxations with a learned potential, and not DFT, 2 runs (271 atoms): 7 to 14 s each on one shared H100.", "r²SCAN single point with a search for lower states in our DFT code (271 atoms): 14 s on one H100.", "HSE06 relaxation in our DFT code (270 atoms): 19 s on one H200.", "HSE06 single point with a search for lower states in our DFT code (270 atoms): 35 s on one H200.", "HSE06 relaxation in our DFT code, 3 runs (271 to 541 atoms): 18 to 51 s each on one H100.", "HSE06 single point with a search for lower states in our DFT code (271 atoms): 37 s on one H100.", "HISS single point with a search for lower states in our DFT code, 2 runs (270 to 271 atoms): 59 to 63 s each on one H100.", "TASK single point with a search for lower states in our DFT code (271 atoms): 13 s on one H100.", "TASK single point with a search for lower states in our DFT code (270 atoms): 129 s on 16 vCPUs (AMD EPYC).", "HSE06 relaxation in our DFT code (540 atoms): 555 s on 60 vCPUs (Intel Xeon)."]}